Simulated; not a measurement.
{"formula": "HoN", "space_group": "Fm-3m", "property": "the gap's shift by zero-point motion and by warming, and its slope", "method": {"name": "the gap with temperature, starting from the crystal as relaxed in r²SCAN", "program": "VASP 6.6.1; our DFT code; the learned potential PET-OMat", "settings": {"functional": "r2SCAN"}, "run_in": "r²SCAN", "by_quantity": ["band gap: r²SCAN's gap plus its shift to 300 K, by r²SCAN's harmonic phonons, and in part a learned potential's expansion of a structure that it relaxed and DFT didn't", "slope of the gap with temperature, zero-point shift of the gap: r²SCAN's harmonic phonons, and in part a learned potential's expansion of a structure that it relaxed and DFT didn't"], "in_general": "Second-order perturbation theory (Allen, Heine and Cardona, non-adiabatic) shifts the ground state's band edges by PBEsol's or r²SCAN's harmonic phonons, corrected for long polar waves. Thermal expansion comes from a learned potential, which relaxes the crystal itself, and its effect from the ground state's method. Anharmonicity, spin–orbit coupling and excitons are omitted. PBE's zero-point shifts mostly lie within 25% of measured ones (Miglio and others, 2020), and slopes are usually too gentle. A run that names no functional takes r²SCAN where the tool allows that for the crystal, and otherwise PBEsol. In our tests on 15 crystals, r²SCAN's zero-point shifts were 40% over measured ones at the median. PBEsol's shifts are ABINIT's or Quantum ESPRESSO 7.5's, with our own pseudopotentials. r²SCAN's are VASP's, from displaced supercells. Our scripts join the sums and work out α, the expansion, supercells' force constants and, outside ABINIT, the longest waves.", "caveats": ["Our PAW files hold the 4f electrons of Ho in the core, as those of a trivalent ion, so its 4f moments and levels are left out unless a method treats that shell by name."]}, "caution": "Some of these results are doubtful; see the notes after them.", "structure": {"cell": {"a": 4.85}, "sites": [["Ho", "4a", 0, 0, 0], ["N", "4b", 0.5, 0.5, 0.5]], "relaxed_in": "r²SCAN", "starting_structure": "a measured one from the Crystallography Open Database"}, "values": {"zero-point_shift_of_the_gap_with_r²SCAN's_phonons_in_meV": -21, "shift_of_the_gap_at_300_K_from_the_static_crystal's_with_r²SCAN's_phonons_in_meV": 52, "change_of_the_gap_with_temperature_near_300_K_with_r²SCAN's_phonons_in_meV/K": 0.329, "change_of_the_gap_with_temperature_near_300_K_at_a_fixed_lattice_with_r²SCAN's_phonons_in_meV/K": 0.269, "zero-point_shift_of_the_gap_at_a_fixed_lattice_with_r²SCAN's_phonons_in_meV": -33, "shift_of_the_gap_at_300_K_at_a_fixed_lattice_with_r²SCAN's_phonons_in_meV": 28, "band_gap_at_300_K_with_r²SCAN's_phonons_in_eV": 0.46, "Fröhlich_coupling_α_of_the_more_strongly_coupled_carrier_with_r²SCAN's_phonons": 0.8}, "notes_on_the_results": {"notes": ["The gap with temperature, by the non-adiabatic theory of Allen, Heine and Cardona in VASP, with r²SCAN's electrons and harmonic phonons in the ground state's own cell. Between the ground state's band edges this calculation has a gap of 0.44 eV.", "At a fixed lattice, zero-point motion moves the valence edge (at Γ) by +46 meV and the conduction edge (at X) by +13, and so the gap by −33. At 300 K these are +25, +53 and +28 meV.", "For comparison, the long-range field of polar phonons alone would bind a hole by 55 meV (α = 0.81, with ⟨√m⟩² = 0.48 electron masses), and an electron by 37 meV (α = 0.55, with ⟨√m⟩² = 0.22 electron masses). That is Fröhlich's αħω, with ε∞ = 10.5, ε₀ = 77.0 and a mean polar phonon of 68 meV. The Born charges and ε∞ are by perturbation theory in our DFT code, with r²SCAN.", "The phonons' mean energy is 35 meV. The atoms' root mean square displacements along one axis at 0 and 300 K are, in pm: N 5.5 and 6.9; Ho 2.9 and 5.8.", "The thermal expansion is by the quasi-harmonic approximation to first order, in the learned potential PET-OMat, on a structure that the potential relaxed and DFT didn't. Put on the ground state's own cell, it changes the volume by +0.55% at 0 K and +1.10% at 300 K. In r²SCAN that moves the gap by +12 and +24 meV, with a slope of +0.060 meV/K near 300 K. Such potentials' expansions are typically 10 to 20% off measurement. No other learned potential that this tool uses knows all its elements, to check that by.", "In all, the gap lies −21 meV from the static crystal's at 0 K, and +52 meV at 300 K. Near 300 K it changes by +0.329 meV/K: +0.269 by vibrations and +0.060 by expansion. With r²SCAN's static gap of 0.41 eV, that leaves 0.46 eV at 300 K.", "The phonons were calculated in one supercell, of 54 atoms and with one wave vector for its electrons, and interpolated to a mesh of 36×36×36, with a correction for longer polar waves. Halving that mesh moves the shifts at 0 and 300 K by 8 and 6 meV, and the slope by 0.01 meV/K."], "on_the_method": {"caveats": ["Its expansion is a learned potential's. Such potentials' expansions are typically 10 to 20% off measurement."]}}, "run_times": {"this_calculation": ["Our DFT code, r²SCAN single point, 5 runs (2 atoms): from 1 s (9×9×9 k-mesh) to 1 s (11×11×11 k-mesh) on 4 vCPUs (AMD EPYC), summing to 5 s.", "Our DFT code, r²SCAN DFPT permittivity and Born charges with their ground state (2 atoms, 9×9×9 k-mesh, 14×14×14 k-mesh for the field's response in a reduced basis): 51 s on 4 vCPUs (Intel Xeon).", "The learned potential PET-OMat, relaxation, and quasi-harmonic phonons in supercells (2-atom unit cell): 24 s on 4 vCPUs (AMD EPYC).", "Our DFT code, r²SCAN single point with band energies, 4 runs (2 atoms, 9×9×9 k-mesh, bands at 48 k-points): 1 s each on 4 vCPUs (AMD EPYC), summing to 4 s."]}}